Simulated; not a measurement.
{"formula": "Mn3CoRh2As3", "space_group": "Amm2", "property": "electric field gradients and quadrupole couplings", "method": {"name": "r²SCAN", "program": "dft", "known_error": "In our tests on 74 crystals, none a known magnet or with a U, 83 quadrupole couplings lay typically 10% from the measured ones, but small ones can be far off, and in four salts with nearly degenerate d orbitals Fe's Mössbauer splittings were mostly 1.6 to 3 times too large."}, "notes": ["The gradients are for atoms at rest. Vzz is the tensor's principal value of largest size. A coupling is the size of eQVzz/h, for the isotope's tabulated quadrupole moment Q (Stone, IAEA, INDC(NDS)-0833, 2021). A site's number counts its element's sites in the structure's order.", "The gradients are those of the magnetic state, whose order, uneven filling of the orbitals or slight distortion can give a site a gradient or an asymmetry that the structure's symmetry forbids. Where it makes a site's atoms differ, the largest is given. An NQR line leaves out the hyperfine field of that order, which would split it.", "The remaining notes are on the crystal's structure and ground state.", "r²SCAN puts the magnetic metals Cr, Fe and Co too low in energy beside many of their compounds, so one that has been made can seem unstable, most of all where that element is among its competing phases.", "r²SCAN can give a metal moments that are too large, or that the real one lacks, and can choose the wrong order.", "r²SCAN's large moments on Mn made several metals' volumes over 5% too large in our tests."], "caution": "Some of these results are doubtful; see the notes after them.", "values": {"sites": {"Mn1": {"Vzz_1e21_V_per_m2": 0.76, "asymmetry": 0.2, "isotope": "55Mn", "quadrupole_coupling_size_MHz": 6.04, "highest_NQR_line_MHz": 1.8}, "Mn2": {"Vzz_1e21_V_per_m2": -2.47, "asymmetry": 0.8, "isotope": "55Mn", "quadrupole_coupling_size_MHz": 19.7, "highest_NQR_line_MHz": 5.39}, "Co": {"Vzz_1e21_V_per_m2": -0.85, "asymmetry": 0.17, "isotope": "59Co", "quadrupole_coupling_size_MHz": 8.59, "highest_NQR_line_MHz": 1.83}, "Rh": {"Vzz_1e21_V_per_m2": 1.37, "asymmetry": 0.62}, "As1": {"Vzz_1e21_V_per_m2": -4.64, "asymmetry": 0.23, "Vzz_axis": "along a", "isotope": "75As", "quadrupole_coupling_size_MHz": 34.9, "highest_NQR_line_MHz": 17.6}, "As2": {"Vzz_1e21_V_per_m2": -4.87, "asymmetry": 0.78, "Vzz_axis": "towards a neighbouring Co", "isotope": "75As", "quadrupole_coupling_size_MHz": 36.6, "highest_NQR_line_MHz": 20.1}}}, "structure": {"cell": {"a": 3.68, "b": 11.144, "c": 6.345}, "sites": [["Mn", "2a", 0, 0, 0], ["Mn", "4d", 0, 0.2072, 0.3947], ["Co", "2b", 0.5, 0, 0.3356], ["Rh", "4e", 0.5, 0.1292, 0.7241], ["As", "2a", 0, 0, 0.572], ["As", "4e", 0.5, 0.1621, 0.1051]], "relaxed_in": "r²SCAN", "starting_structure": "a calculated one from the Materials Project"}, "ground_state": {"method": "r²SCAN", "program": "dft", "energy_above_hull_meV_per_atom": 15, "magnetic_order": "ferrimagnetic"}, "notes_on_the_results": {"notes": ["By Löwdin's projections, As1's p orbital along the axis of Vzz holds 1.30 electrons, and the two across it 1.30 each on average; As2's p orbital along the axis of Vzz holds 1.35 electrons, and the two across it 1.32 each on average. These counts move charge from anions to cations, so they compare only between sites with like neighbours, and to about 0.03 electron. In our tests an imbalance of under 0.2 electron followed the gradient poorly.", "At Mn1, Mn2, Co and Rh, a coarser mesh of k-points may change the gradient by up to a quarter, or by 0.04 × 10²¹ V/m² where it is small."]}, "run_times": {"this_property": ["r²SCAN single point with electric field gradients, 2 runs (9 atoms, spin-polarised): 2.2 min (1,440 k-points) and 4.9 min (2,970 k-points) on 16 vCPUs (AMD EPYC).", "r²SCAN single point (9 atoms, 768 k-points, spin-polarised): 87 s on 16 vCPUs (AMD EPYC).", "Together these used 2.3 vCPU-hours."]}}